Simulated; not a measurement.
{"formula": "Ir4Ga3Al", "space_group": "P4/mmm", "property": "orbital make-up of the electronic states", "method": {"name": "r²SCAN, with Löwdin's projections of the states", "program": "our DFT code", "known_error": "In our tests on 61 crystals, our DFT code and VASP agreed within 0.05 eV on a centre and 1 point on a share nine times in ten, but another choice of orbitals often changes a share by 10 to 60% of itself, and typically moves a centre by 0.1 eV, or by 0.3 for an early metal's d and 0.7 for a metal's p."}, "notes": ["Our DFT code projects the states on free atoms' orbitals, made orthogonal by Löwdin's method, and our own script averages over energy, so counts and shares are approximate.", "A shell's centre is the mean energy of the middle 80% of its filled states, over all its element's atoms, and its marks are the means around their 10% and 90% points. Its count includes its share of the bonds, so a formally empty shell has one too.", "Energies are from the Fermi level, and states are counted down to −12 eV, or −17 for Ga 4s, Ga 4p and Al 3p. A shell may have gaps between its marks, so its centre is a mean and needn't be a level. Weight in a distant band can pull a mark far out, and the centre too.", "Densities of states are of both spins, and are converged to about 5%, except beside narrow peaks and in dips. Those at the Fermi level are averaged over about 0.1 eV, so beside a steep edge they take in its tail.", "The rest of the states lies in shells that aren't named, such as most elements' outer s, or in no orbital, as between the atoms. Most metals' empty p shells aren't projected on, so their neighbours' counts and shares take in part of that weight.", "These states are calculated without spin–orbit coupling, which would split Ir 5d."], "values": {"filled_shells": {"Ir 5d": {"electrons_per_atom": 8.1, "centre_eV": -3.95, "lower_mark_eV": -6.8, "upper_mark_eV": -2.0}, "Ga 4s": {"electrons_per_atom": 1.0, "centre_eV": -8.97, "lower_mark_eV": -11.7, "upper_mark_eV": -4.8}, "Ga 4p": {"electrons_per_atom": 2.2, "centre_eV": -5.84, "lower_mark_eV": -10.1, "upper_mark_eV": -2.4}, "Al 3p": {"electrons_per_atom": 2.1, "centre_eV": -5.76, "lower_mark_eV": -9.7, "upper_mark_eV": -2.4}}, "states_at_the_fermi_level_per_eV_per_atom": 0.25, "mean_states_per_eV_per_atom_in_ranges_from_the_fermi_level": {"−1.5 to 0 eV": 0.16, "−0.3 to 0 eV": 0.17, "0 to 0.3 eV": 0.65, "0 to 1.5 eV": 0.51}, "shares_at_the_fermi_level_percent": {"Ir 5d": 71, "Ga 4p": 12, "Ga 4s": 7, "Al 3p": 3, "the rest": 7}, "states_at_the_fermi_level_per_eV_per_atom_of_its_element": {"Ir 5d": 0.35, "Ga 4s": 0.046, "Ga 4p": 0.078, "Al 3p": 0.065}}, "structure": {"cell": {"a": 3.016, "c": 12.086}, "sites": [["Ir", "2g", 0, 0, 0.1261], ["Ir", "2g", 0, 0, 0.377], ["Ga", "1c", 0.5, 0.5, 0], ["Ga", "2h", 0.5, 0.5, 0.2511], ["Al", "1d", 0.5, 0.5, 0.5]], "relaxed_in": "r²SCAN", "starting_structure": "a calculated one from the Alexandria database"}, "ground_state": {"method": "r²SCAN", "program": "our DFT code", "energy_above_hull_meV_per_atom": 11, "magnetic_order": "none"}, "notes_on_the_results": {"notes": ["Within 1.5 eV of the Fermi level the density of states, per eV and atom and averaged over about 0.1 eV, is highest (0.92) at +0.25 eV. It stays above half of that from +0.08 to +0.83 eV. Within 1.5 eV of the Fermi level it is lowest (0.13) at −0.55 eV."]}, "run_times": {"this_property": ["Our DFT code, r²SCAN single point with density of states (8 atoms, 432 k-points, 2,904-point k-mesh for the density of states): 12 s on 16 vCPUs (AMD EPYC)."]}}